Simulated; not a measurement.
{"formula": "MgGa2O4", "space_group": "R3m", "property": "band gap", "method": {"name": "HSE06, without phonons or spin–orbit coupling, but for the values that name the coupling", "program": "dft"}, "caution": "The crystal's structure or ground state is in some doubt; see the notes after the results.", "structure": {"cell": {"a": 5.879, "c": 14.365}, "sites": [["Mg", "3a", 0, 0, 0], ["Mg", "3a", 0, 0, 0.377], ["Ga", "3a", 0, 0, 0.6184], ["Ga", "9b", 0.1707, 0.8293, 0.8304], ["O", "3a", 0, 0, 0.2402], ["O", "3a", 0, 0, 0.7531], ["O", "9b", 0.1544, 0.8456, 0.0893], ["O", "9b", 0.1753, 0.8247, 0.5762]], "relaxed_in": "r²SCAN", "starting_structure": "a calculated one from the Materials Project"}, "values": {"band_gap_eV": 4.36, "gap_type": "direct", "valence_top_at": "Γ", "conduction_bottom_at": "Γ", "least_direct_gap_eV": 4.36, "band_gap_with_spin_orbit_eV": 4.36}, "ground_state": {"method": "r²SCAN", "program": "dft", "energy_above_hull_meV_per_atom": 33, "band_gap_eV": 3.31, "magnetic_order": "none"}, "notes_on_the_results": {"notes": ["Spin–orbit coupling doesn't change the gap in r²SCAN on this structure, and so is taken not to change HSE06's.", "The remaining notes are on the crystal's structure and ground state.", "The crystal lies 33 meV per atom above another structure of this formula, one from OQMD in space group P4_122."], "on_the_method": {"known_error": "In our tests on crystals other than halides to which it gave 4 to 6 eV, HSE06 missed 14 measured band gaps by 0.4 eV on average, nearly always too narrow, and 28 edges of absorption by as much, either way."}}, "run_times": {"this_property": ["HSE06 single point with band energies (14 atoms, 50 k-points, bands at 4 k-points): 23 s on 16 vCPUs (AMD EPYC).", "r²SCAN+SOC single point with band energies (14 atoms, 4×4×4 k-mesh, with a search for the band edges over many further k-points): 23 s on 16 vCPUs (AMD EPYC).", "Together these used 12 vCPU-minutes.", "Of these, the runs added for a study of the band edges with spin–orbit coupling (methods run: r²SCAN+SOC) used 6.1 vCPU-minutes.", "A calculation may also rest on runs that weren't added for it."]}}